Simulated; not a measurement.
{"formula": "CuZn", "space_group": "C2/m", "property": "Bader charges", "method": {"name": "r²SCAN, with Bader's analysis of the density", "program": "our DFT code", "known_error": "In our tests on over 100 crystals, our DFT code's and VASP's mean charges of an element differed by 0.01 e in the median, and by about 0.3 e at most, in perchlorates, where our DFT code's match a calculation with all the electrons."}, "notes": ["A Bader charge is not an oxidation state: in a salt it's usually smaller, and in an alloy it also counts how the atoms share the space.", "Our own script averages the atoms' charges, and gives any maximum of the density on a bond between two like atoms of a non-metal or metalloid to those atoms.", "Electrons between the atoms, as in an electride, count as an atom's unless the density has a maximum there."], "caution": "The crystal's structure or ground state is in some doubt; see the notes after the results.", "structure": {"cell": {"a": 9.323, "b": 2.723, "c": 4.32, "beta": 114.43}, "sites": [["Cu", "4i", 0.128, 0, 0.3169], ["Zn", "4i", 0.3792, 0, 0.1869]], "relaxed_in": "r²SCAN", "starting_structure": "a calculated one from the Alexandria database"}, "values": {"mean_charges_e": {"Cu": -0.14, "Zn": 0.14}, "mean_basin_volumes_Å3": {"Cu": 12.6, "Zn": 12.4}}, "ground_state": {"method": "r²SCAN", "program": "our DFT code", "energy_above_hull_meV_per_atom": 18, "magnetic_order": "none"}, "repeats": [{"of": "Bader's analysis", "report": ["The program critic2 divided VASP's r²SCAN density of our DFT code's structure among the atoms by Bader's method.", "Bader charges, in e, as each element's mean: Cu −0.16 and Zn +0.16."]}], "notes_on_the_results": {"notes": ["The remaining notes are on the crystal's structure and ground state.", "Another structure of this formula, a measured one (COD 9008814) in space group Pm-3m, lies 16 meV per atom below the crystal."]}, "run_times": {"this_property": ["Our DFT code, r²SCAN single point with Bader charges (4 atoms, 4,320 k-points): 18 s on 16 vCPUs (AMD EPYC)."]}}